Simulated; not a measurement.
{"material": "Zn(0001) on ZnO(10−10) (wurtzite structure)", "family": "metal films on oxides and halides", "design": {"metal": "Zn(0001)", "substrate": "ZnO(10-10)"}, "interface": "Zn(0001) on ZnO(10−10) (wurtzite structure)", "metal_structure": "hcp", "model": "A clean film on a clean face, at 0 K. It is strained to a common cell with at least six of its atoms to a layer, and never to a smaller one or a multiple of that, even where the two lattices match, so it usually meets the face at many different sites. The work of adhesion is the work to part them, or twice the metal's surface energy if that is less. The contact angle follows from it by the Young–Dupré equation.", "method": "r²SCAN+rVV10 with PAW at 450 eV, in the DFT code. The learned potential PET-MAD searched for the face's reconstruction and the film's placing, and DFT relaxed the lowest that it found, with the ceramic's lower half held and the film's outer layers rigid. There is no dipole correction. Each material's crystal and surface energy, and an insulator's band edges, were calculated once beforehand, and aren't among this design's timed runs.", "check_against_measurements": {"summary": "The work of adhesion was compared with published wetting, mostly read at second hand (Harding 1970, Ogino 1973, Li 1992, Gladkikh 2015, and others). Nearly all is of liquid drops, whose works were divided by 0.78, the median ratio of the liquids' measured tensions to the calculated surface energies. On 46 pairs, changes were 0.73 J/m² off, against 0.84 for predicting none, but changes of substrate alone were no better than predicting none, and Fe, Co and Ni on silica came out about 1 J/m² too low. So the least change is supported only for a change of metal. A single contact angle, fitted to all pairs, does better, at 0.60. Pairs that reacted in the laboratory were left out, though some are allowed here, such as Ti on MgO. The angle was not scored, and the height and the barrier are unchecked. Three pairs that were found later, on Y₂O₃ and BaTiO₃, were missed by 0.4 to 0.6 J/m², and leave those figures nearly as they are. Only 16 of the listed crystals were compared, so the rest are unchecked, as are films of Sb, Bi and compounds.", "properties": {"work of adhesion": {"bar": "missed, with an error in a change of 0.73 J/m² where at most 0.45 was allowed, and 73% of signs right where 80% were needed", "least_change_taken_as_resolved": "0.8 J/m²"}}, "failed": {"a work of adhesion's change between two substrates": "an error in a change of 0.68 J/m², against a bar of 0.45 and 0.60 for predicting no change"}}, "known_limit": "The work to part is the strained film's, while the metal's surface energy is the unstrained one. The contact angle, the cap on the work of adhesion and any interface energy therefore mix the two, and may be biased where the strain changes the film's area by over 5%, as it does in this cell. The size of that bias wasn't calculated.", "warnings": ["A barrier below about 1 eV may be no barrier at all, since r²SCAN's Fermi level stops near its own conduction edge, which lies up to 0.8 eV below HSE06's."], "work_of_adhesion_J_per_m2": 1.13, "work_to_part_J_per_m2": 1.13, "work_to_part_before_sides_relax_J_per_m2": 1.78, "work_to_part_by_PET_MAD_J_per_m2": 0.95, "given_back_as_sides_relax_J_per_m2": {"film": 0.26, "ceramic": 0.39}, "contact_angle_degrees": 15, "metal_surface_energy_J_per_m2": 0.58, "ceramic_surface_energy_mean_of_both_faces_J_per_m2": 1.3, "first_layer_above_highest_ceramic_atom_angstrom": 2.24, "first_layer_to_nearest_ceramic_atom": {"Zn–Zn": {"least_angstrom": 2.63, "mean_angstrom": 2.9, "film_atoms": 12, "film_atoms_near_the_least": 10, "near_means_within_angstrom": 0.35}, "Zn–O": {"least_angstrom": 2.06, "mean_angstrom": 2.92, "film_atoms": 12, "film_atoms_near_the_least": 4, "near_means_within_angstrom": 0.35}}, "in_the_top_angstrom_of_a_cell_of_the_bare_face": "2 O and 2 Zn", "area_angstrom2": 67.0, "film_principal_strains": [-0.0075, -0.0515], "angle_as_laid_between_film_shortest_in_plane_bond_and_face_shortest_repeat_degrees": 31.1, "k_mesh": [5, 2, 1], "electron_barrier_with_HSE06_edges_eV": 0.03, "ceramic_HSE06_gap_on_its_mesh_eV": 2.56, "barrier_range_over_the_middle_atoms_eV": 0.38, "barrier_definition": "The bulk's HSE06 conduction edge, lined up on the electrostatic potential at the slab's middle atoms, less the slab's r²SCAN+rVV10 Fermi level. The range is the span of those atoms' line-ups. That span is between single sites of a thin, relaxed slab, and isn't the mean's error. In 173 test designs the innermost atoms alone moved the mean by at most about 0.25 eV.", "bulk_HSE06_and_r2SCAN_edges_seconds_on_16_CPUs": 14, "structure_relaxed_by_PET_MAD": {"cell_angstrom": [[0.0, 5.195, 0.0], [-12.901, 0.0, 0.0], [0.0, 0.0, 27.591]], "elements": ["Zn", "Zn", "Zn", "Zn", "O", "O", "O", "O", "Zn", "Zn", "Zn", "Zn", "O", "O", "O", "O", "Zn", "Zn", "Zn", "Zn", "O", "O", "O", "O", "Zn", "Zn", "Zn", "Zn", "O", "O", "O", "O", "Zn", "Zn", "Zn", "Zn", "O", "O", "O", "O", "Zn", "Zn", "Zn", "Zn", "O", "O", "O", "O", "Zn", "Zn", "Zn", "Zn", "Zn", "Zn", "Zn", "Zn", "Zn", "Zn", "Zn", "Zn", "Zn", "Zn", "Zn", "Zn", "Zn", "Zn", "Zn", "Zn", "Zn", "Zn", "Zn", "Zn", "Zn", "Zn", "Zn", "Zn", "Zn", "Zn", "Zn", "Zn", "Zn", "Zn", "Zn", "Zn", "Zn", "Zn", "Zn", "Zn", "Zn", "Zn", "Zn", "Zn", "Zn", "Zn", "Zn", "Zn"], "positions_angstrom": [[-6.453, 0.166, 5.77], [-3.228, 0.166, 5.77], [-0.003, 0.166, 5.77], [-9.678, 0.166, 5.77], [-6.45, 1.986, 5.5], [-3.225, 1.986, 5.5], [-12.9, 1.986, 5.5], [-9.675, 1.986, 5.5], [-8.062, 2.583, 6.318], [-4.837, 2.583, 6.318], [-1.612, 2.583, 6.318], [-11.287, 2.583, 6.318], [-8.066, 4.55, 6.381], [-4.84, 4.55, 6.381], [-1.615, 4.55, 6.381], [-11.291, 4.55, 6.381], [-8.063, 0.002, 8.28], [-4.838, 0.002, 8.28], [-1.613, 0.002, 8.28], [-11.288, 0.002, 8.28], [-8.063, 1.973, 8.28], [-4.838, 1.973, 8.28], [-1.613, 1.973, 8.28], [-11.288, 1.973, 8.28], [-6.451, 2.58, 9.181], [-3.222, 2.584, 9.185], [-0.0, 2.604, 9.192], [-9.679, 2.58, 9.183], [-6.45, 4.558, 9.206], [-3.224, 4.56, 9.17], [-0.0, 4.59, 9.223], [-9.676, 4.556, 9.167], [-6.454, 5.123, 11.102], [-3.234, 5.212, 11.006], [-0.003, 5.254, 11.083], [-9.67, 5.195, 11.007], [-6.452, 1.909, 11.086], [-3.197, 1.994, 11.105], [-0.006, 2.049, 11.12], [-9.707, 1.977, 11.096], [-8.058, 2.511, 11.999], [-4.852, 2.533, 11.992], [-1.608, 2.679, 12.091], [-11.293, 2.656, 12.088], [-8.098, 4.482, 11.933], [-4.801, 4.504, 11.931], [-1.637, 4.662, 12.001], [-11.27, 4.642, 11.988], [-2.056, 0.331, 13.801], [-2.176, 3.018, 14.694], [-4.261, 1.588, 14.558], [-6.481, 0.257, 14.971], [-4.398, 4.339, 13.928], [-6.441, 2.879, 14.541], [-8.672, 1.598, 14.554], [-10.886, 0.326, 13.793], [-8.542, 4.344, 13.916], [-10.712, 3.069, 14.7], [-12.884, 1.813, 14.276], [-12.917, 4.48, 14.958], [-1.652, 1.68, 17.213], [-1.643, 4.286, 17.119], [-3.795, 3.015, 16.764], [-5.919, 1.708, 17.123], [-3.786, 0.376, 17.332], [-5.934, 4.254, 17.376], [-8.1, 3.033, 16.787], [-10.22, 1.634, 16.885], [-8.094, 0.397, 17.27], [-10.232, 4.268, 17.376], [-12.365, 2.928, 16.929], [-12.374, 0.396, 17.381], [-2.326, 0.384, 19.72], [-2.326, 2.982, 19.72], [-4.476, 1.683, 19.72], [-6.626, 0.384, 19.72], [-4.476, 4.281, 19.72], [-6.626, 2.982, 19.72], [-8.776, 1.683, 19.72], [-10.926, 0.384, 19.72], [-8.776, 4.281, 19.72], [-10.926, 2.982, 19.72], [-13.076, 1.683, 19.72], [-13.076, 4.281, 19.72], [-1.609, 1.683, 22.091], [-1.609, 4.281, 22.091], [-3.759, 2.982, 22.091], [-5.91, 1.683, 22.091], [-3.759, 0.384, 22.091], [-5.91, 4.281, 22.091], [-8.06, 2.982, 22.091], [-10.21, 1.683, 22.091], [-8.06, 0.384, 22.091], [-10.21, 4.281, 22.091], [-12.36, 2.982, 22.091], [-12.36, 0.384, 22.091]]}, "structure_relaxed_by_DFT": {"cell_angstrom": [[0.0, 5.195, 0.0], [-12.901, 0.0, 0.0], [0.0, 0.0, 27.591]], "elements": ["Zn", "Zn", "Zn", "Zn", "O", "O", "O", "O", "Zn", "Zn", "Zn", "Zn", "O", "O", "O", "O", "Zn", "Zn", "Zn", "Zn", "O", "O", "O", "O", "Zn", "Zn", "Zn", "Zn", "O", "O", "O", "O", "Zn", "Zn", "Zn", "Zn", "O", "O", "O", "O", "Zn", "Zn", "Zn", "Zn", "O", "O", "O", "O", "Zn", "Zn", "Zn", "Zn", "Zn", "Zn", "Zn", "Zn", "Zn", "Zn", "Zn", "Zn", "Zn", "Zn", "Zn", "Zn", "Zn", "Zn", "Zn", "Zn", "Zn", "Zn", "Zn", "Zn", "Zn", "Zn", "Zn", "Zn", "Zn", "Zn", "Zn", "Zn", "Zn", "Zn", "Zn", "Zn", "Zn", "Zn", "Zn", "Zn", "Zn", "Zn", "Zn", "Zn", "Zn", "Zn", "Zn", "Zn"], "positions_angstrom": [[-6.453, 0.166, 5.77], [-3.228, 0.166, 5.77], [-0.003, 0.166, 5.77], [-9.678, 0.166, 5.77], [-6.45, 1.986, 5.5], [-3.225, 1.986, 5.5], [-12.9, 1.986, 5.5], [-9.675, 1.986, 5.5], [-8.062, 2.583, 6.318], [-4.837, 2.583, 6.318], [-1.612, 2.583, 6.318], [-11.287, 2.583, 6.318], [-8.066, 4.55, 6.381], [-4.84, 4.55, 6.381], [-1.615, 4.55, 6.381], [-11.291, 4.55, 6.381], [-8.063, 0.002, 8.28], [-4.838, 0.002, 8.28], [-1.613, 0.002, 8.28], [-11.288, 0.002, 8.28], [-8.063, 1.973, 8.28], [-4.838, 1.973, 8.28], [-1.613, 1.973, 8.28], [-11.288, 1.973, 8.28], [-6.451, 2.575, 9.195], [-3.223, 2.578, 9.19], [-0.0, 2.604, 9.19], [-9.677, 2.579, 9.191], [-6.452, 4.55, 9.18], [-3.225, 4.547, 9.13], [-0.001, 4.583, 9.189], [-9.678, 4.548, 9.134], [-6.47, 5.101, 11.098], [-3.252, 5.193, 10.972], [-0.018, 5.251, 11.059], [-9.678, 5.196, 10.977], [-6.464, 1.886, 11.078], [-3.203, 1.968, 11.084], [-0.012, 2.038, 11.098], [-9.714, 1.97, 11.086], [-8.065, 2.495, 12.002], [-4.856, 2.495, 11.988], [-1.613, 2.66, 12.059], [-11.308, 2.662, 12.048], [-8.124, 4.455, 11.871], [-4.81, 4.454, 11.856], [-1.65, 4.63, 11.917], [-11.285, 4.63, 11.914], [-2.1, 0.333, 13.737], [-2.239, 3.032, 14.586], [-4.303, 1.648, 14.47], [-6.501, 0.354, 14.642], [-4.399, 4.36, 13.875], [-6.496, 2.961, 14.47], [-8.706, 1.637, 14.479], [-10.902, 0.323, 13.75], [-8.61, 4.349, 13.881], [-10.766, 3.019, 14.602], [-12.949, 1.726, 14.377], [-12.96, 4.346, 14.696], [-1.575, 1.666, 16.887], [-1.575, 4.296, 16.939], [-3.718, 2.998, 16.78], [-5.861, 1.697, 16.892], [-3.715, 0.376, 16.884], [-5.852, 4.274, 16.937], [-8.021, 3.012, 16.825], [-10.148, 1.679, 16.858], [-8.017, 0.38, 16.888], [-10.16, 4.304, 16.927], [-12.311, 2.97, 16.878], [-12.302, 0.405, 16.937], [-2.264, 0.391, 19.316], [-2.264, 2.988, 19.316], [-4.415, 1.69, 19.316], [-6.565, 0.391, 19.316], [-4.415, 4.287, 19.316], [-6.565, 2.988, 19.316], [-8.715, 1.69, 19.316], [-10.865, 0.391, 19.316], [-8.715, 4.287, 19.316], [-10.865, 2.988, 19.316], [-13.015, 1.69, 19.316], [-13.015, 4.287, 19.316], [-1.548, 1.69, 21.686], [-1.548, 4.287, 21.686], [-3.698, 2.988, 21.686], [-5.848, 1.69, 21.686], [-3.698, 0.391, 21.686], [-5.848, 4.287, 21.686], [-7.998, 2.988, 21.686], [-10.148, 1.69, 21.686], [-7.998, 0.391, 21.686], [-10.148, 4.287, 21.686], [-12.298, 2.988, 21.686], [-12.298, 0.391, 21.686]]}, "run_times": ["search of a film's placings with PET-MAD (96 atoms): 80 s on 16 vCPUs (AMD EPYC).", "r²SCAN+rVV10 relaxation of a slab, 5 runs (48 to 96 atoms): 29 to 478 s each on 16 vCPUs (AMD EPYC, Intel Xeon).", "r²SCAN+rVV10 levels of a slab (96 atoms): 98 s on 16 vCPUs (Intel Xeon)."]}